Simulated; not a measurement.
{"material": "amorphous GeTe", "nominal_atomic_percent": {"Ge": 50.0, "Te": 50.0}, "how_its_cells_were_made": "A learned potential (a NEP) cooled 6 melts of about 100 atoms (starting temperature 1200 K) at 0.7 to 2.1 K/ps, under 0.3 GPa, and another, PET-MAD, annealed them. VASP, in r²SCAN+rVV10 without spin, then relaxed each glass's atoms and volume at 0 K. The melts were cooled under a load, which was chosen to bring six trial glasses near their measured densities. So fast a quench leaves more disorder than a real glass has, and the composition may really crystallise or unmix.", "cell": "Number 4 of 6. One cell's values scatter about the glass's.", "atoms_in_the_cell": {"Ge": 50, "Te": 50}, "structure": {"method": "A learned potential's quench, last relaxed in r²SCAN+rVV10 by our DFT code.", "cubic_cell_side_angstrom": 14.346, "positions_angstrom": {"Ge": [[12.26, 8.03, 11.42], [2.02, 10.92, 3.89], [5.92, 12.67, 0.24], [0.26, 8.91, 11.22], [2.52, 6.88, 4.87], [13.37, 0.85, 11.34], [5.18, 11.51, 6.35], [2.57, 13.45, 9.1], [0.23, 0.16, 9.22], [9.35, 11.92, 7.51], [9.87, 2.29, 10.15], [10.92, 5.84, 0.68], [4.3, 7.7, 12.29], [13.98, 5.45, 5.9], [9.63, 13.56, 14.34], [9.45, 10.71, 2.89], [11.38, 11.68, 13.48], [3.43, 7.23, 9.85], [11.83, 3.31, 1.55], [12.61, 13.12, 8.6], [3.53, 13.37, 0.91], [7.22, 2.7, 7.43], [2.39, 14.2, 5.33], [8.07, 3.83, 13.53], [13.38, 4.06, 8.26], [2.03, 5.47, 12.72], [0.8, 4.16, 2.58], [12.78, 6.91, 13.68], [5.96, 6.55, 7.02], [13.75, 14.04, 0.6], [5.84, 13.92, 6.72], [10.27, 5.95, 4.46], [5.55, 13.41, 10.4], [9.45, 5.87, 7.64], [12.55, 12.42, 2.18], [13.84, 8.61, 3.63], [4.05, 5.2, 0.6], [4.47, 2.0, 13.01], [8.13, 8.77, 5.28], [3.82, 9.29, 2.36], [0.95, 1.48, 13.26], [8.43, 8.33, 13.38], [1.11, 0.4, 2.65], [5.77, 10.55, 10.49], [9.67, 1.85, 7.68], [8.47, 1.44, 12.22], [5.17, 1.4, 2.99], [10.71, 9.38, 8.19], [1.85, 10.8, 10.34], [8.03, 4.47, 1.66]], "Te": [[11.76, 10.02, 1.27], [12.26, 3.3, 10.72], [0.44, 8.57, 13.86], [10.99, 13.99, 6.57], [0.03, 1.76, 7.2], [7.23, 12.29, 12.25], [3.74, 10.34, 12.3], [8.88, 7.01, 2.16], [13.1, 10.58, 8.45], [2.07, 11.11, 1.14], [2.4, 3.08, 11.41], [0.94, 6.44, 10.33], [4.87, 7.98, 5.05], [6.74, 8.04, 11.2], [11.11, 13.76, 10.72], [3.81, 1.13, 7.36], [10.32, 9.84, 11.73], [13.93, 12.31, 12.89], [5.68, 4.65, 12.84], [11.19, 3.8, 6.65], [7.13, 10.65, 1.45], [1.82, 7.39, 2.4], [12.79, 6.01, 3.33], [6.08, 1.69, 10.83], [7.16, 0.98, 4.94], [11.54, 1.15, 14.16], [8.25, 4.46, 9.56], [14.1, 4.59, 13.94], [5.22, 7.68, 0.58], [7.48, 4.82, 5.73], [2.47, 2.32, 1.28], [0.55, 8.06, 6.2], [7.63, 8.4, 7.93], [2.08, 4.33, 5.26], [7.8, 11.47, 5.33], [3.27, 9.47, 8.47], [5.59, 4.24, 2.66], [2.82, 13.9, 12.69], [10.11, 13.36, 2.72], [13.86, 12.07, 4.42], [7.69, 13.75, 8.68], [1.82, 12.05, 6.93], [9.66, 3.13, 3.21], [4.27, 12.66, 4.03], [4.39, 5.16, 8.57], [10.87, 8.76, 5.48], [13.51, 2.12, 3.54], [6.78, 0.82, 0.83], [11.77, 6.97, 9.08], [9.64, 5.83, 12.64]]}}, "density": {"method": "The volume that VASP's r²SCAN+rVV10 gave after the learned potential's quench.", "known_error": "It was about 4% under the measured density in 32 chalcogenide glasses and films.", "g_per_cm3": 5.63}, "thermal_conductivity": {"method": "Calculated by the harmonic theory of Allen and Feldman, in r²SCAN+rVV10 without spin, by our plane-wave PAW DFT code. That relaxed the cell's atoms again at its volume, to 0.003 eV/Å, and found its force constants by perturbation theory, at 300 eV and Γ. They were interpolated to 4×4×4 wavevectors. The long-ranged forces of the Born charges are left out in this cell, where the filled and empty levels at that k-point, which may be a defect's, lie within 0.5 eV, and the levels there are smeared by 0.05 eV. A mode's diffusivity sums its couplings to the others by the heat flux, and we gave that sum's delta function a Gaussian's standard deviation of 0.32 meV, which is four spacings of the lower half of the modes. The modes have Bose–Einstein statistics, and the structure is frozen at every temperature. Anharmonicity, the long free paths of sound waves, any electrons' heat and a film's interfaces are left out.", "known_error": "It usually reads low, and it failed its check on changes. For about 35 chalcogenide glasses and films at room temperature, it gave a median of about 0.75 of the measured value, and 0.6 to 1.15 for eight in ten. Most bulk selenides read about 0.7, as did Ge₂Sb₂Te₅, the best-measured film, while one laboratory's films and two Te-rich glasses mostly read high. It followed the changes among bulk Ge–Ga–Se glasses, but among like tellurides it did worse than assuming none. Other temperatures are unchecked, and many such glasses soften or crystallise below 600 K.", "at_300_k_w_per_m_k": 0.182, "along_x_y_and_z_at_300_k_w_per_m_k": [0.2, 0.174, 0.172], "by_temperature_w_per_m_k": {"100 K": 0.168, "150 K": 0.176, "200 K": 0.18, "250 K": 0.181, "300 K": 0.182, "400 K": 0.183, "500 K": 0.183, "600 K": 0.184}}, "notes_on_the_results": {"remarks": ["1 of the 6 melts showed Bragg peaks at first, and ended amorphous only when cooled again, faster."]}, "run_times": ["r²SCAN+rVV10 relaxation, perturbation theory and Allen–Feldman sums in our DFT code (100 atoms): 965 s on 16 vCPUs (AMD EPYC)."]}